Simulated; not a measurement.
{"formula": "CuAl", "space_group": "Pmma", "property": "Bader charges", "method": {"name": "r²SCAN, with Bader's analysis of the density", "program": "our DFT code", "known_error": "In our tests on over 100 crystals, our DFT code's and VASP's mean charges of an element differed by 0.01 e in the median, and by about 0.3 e at most, in perchlorates, where our DFT code's match a calculation with all the electrons."}, "notes": ["A Bader charge is not an oxidation state: in a salt it's usually smaller, and in an alloy it also counts how the atoms share the space.", "Our own script averages the atoms' charges, and gives any maximum of the density on a bond between two like atoms of a non-metal or metalloid to those atoms.", "Electrons between the atoms, as in an electride, count as an atom's unless the density has a maximum there."], "caution": "The crystal's structure or ground state is in some doubt; see the notes after the results.", "structure": {"cell": {"a": 4.291, "b": 2.718, "c": 4.456}, "sites": [["Cu", "2e", 0.25, 0, 0.1839], ["Al", "2f", 0.25, 0.5, 0.6958]], "relaxed_in": "r²SCAN", "starting_structure": "a calculated one from the Alexandria database"}, "values": {"mean_charges_e": {"Cu": -1.21, "Al": 1.21}, "mean_basin_volumes_Å3": {"Cu": 16.8, "Al": 9.2}}, "ground_state": {"method": "r²SCAN", "program": "our DFT code", "energy_above_hull_meV_per_atom": 36, "magnetic_order": "none"}, "notes_on_the_results": {"notes": ["The remaining notes are on the crystal's structure and ground state.", "The crystal lies 36 meV per atom above another structure of this formula, a measured one (COD 9017528) in space group C2/m."]}, "run_times": {"this_property": ["Our DFT code, r²SCAN single point with Bader charges (4 atoms, 3,960 k-points): 13 s on 4 vCPUs (AMD EPYC)."]}}